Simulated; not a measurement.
{"property": "binding energies and charge levels of a defect pair", "host": "germanium", "formula": "Ge", "space_group": "Fd-3m", "defect": "P on a site of Ge next to P on a site of Ge", "symbol": "P_Ge–P_Ge", "method": "The defects' values and the gaps are calculated by DFT, and not measured. The main ones are the hybrid HSE06's, with r²SCAN's beside them where those were obtained. The program is the DFT code, a plane-wave PAW code, at 420 eV, with one mean-value k-point in each supercell. In every functional the cell is held at r²SCAN's lattice, and the host's sites and the distances between them are r²SCAN's. At each charge r²SCAN relaxed many starts in the small cell (sites, bonds made or broken, spins and random moves), and the best of those in the main cell. HSE06 then relaxed the best few at the charges that might be stable, with further starts where a carrier might settle on one atom. In the main cell the lowest states' energies add r²SCAN's change from that k-point to a 2×2×2 mesh. Charged cells have Kumagai and Oba's correction (Phys. Rev. B 89, 195205), by our own code, with the static permittivity. Band edges are the perfect crystal's in the same functional, a hybrid's from a coarse mesh plus r²SCAN's change to a fine one, and they aren't shifted to the measured gap. As a check of the size, r²SCAN's lowest structures were relaxed again in the large cell. There is no spin–orbit coupling, dispersion term or vibrational energy. Each run's spin is collinear and fixed. Open shells with no net spin were tried only on dangling bonds in a covalent crystal, or where some moments had turned over by themselves. Holes on separate anions were mostly tried only with parallel spins, so their net spin is undecided.", "known_error": "Against 60 measured levels of pairs, most of them in Si and none a deep one in an oxide, this method's HSE06 missed by 0.09 eV on average and by at most 0.42, so close levels or spins may be in the wrong order, and 14 of the 60 came out metastable or at or beyond a band's edge. Against 18 measured binding energies HSE06 missed by 0.21 eV on average and by at most 0.74, nearly always binding too strongly. Other functionals' values weren't checked against measurements. Levels in wide-gap oxides and nitrides are probably less sure, since they move with the share of exact exchange. The large cell moved about 95% of r²SCAN's levels and bindings by 0.09 eV or less, though it tends to move a layered host's further. Searching 61 defects again, with three times the random moves, found a lower state in HSE06 for 5 of them, by 0.2 to 0.5 eV, and at 7 of 183 stable charges.", "definitions": "The two parts are nearest neighbours of their kinds of site, and an interstitial lies beside its partner or on an atom beside it. A binding energy is the separate parts' energy less the pair's, so it's positive where they attract. At a fixed charge the parts share it in the cheapest way that their counted states allow, which may leave a hole (h⁺) or an electron (e⁻) to the crystal. At a given Fermi level each has its own stable charge, and electrons come and go at that level. A neutral defect is the lowest of its neutral state and its charged ones with their carriers given to the crystal, at the band's edge or self-trapped. Each charge has the lowest sites, shape and spin that were found for it, so a level may join states on unlike sites. Levels are thermodynamic. Stable charges, structures and unlabelled values are HSE06's. A level at or just beyond an edge is of a localised state, and may lie inside the real gap, above all where HSE06's is too narrow. Another functional's values are for the same charges, from its own valence band, and may lie outside its own gap. They're left out where no such state was obtained in it, or its lowest isn't counted. A state isn't counted if a carrier has over 30% of its weight spread on the far half of the atoms, so shallow, hydrogen-like levels are missing, and such a donor or acceptor shows as charged across the gap. Nor is one in which the host breaks down at an extreme charge, by joining its anions with more holes than the parts bring or by further atoms leaving their sites, though most that have a milder charge's shape do count, as do most pairs with v_O at +2. Such states weren't searched in full. A state's energy is its cell's less the perfect cell's, with its electrons exchanged at the valence band's top and no reservoir for its atoms. Its nearest atoms are in Å from its middle. An atom's moment is the spin in its share of the cell, which can be a neighbour's dangling bond's. A small v is a vacancy.", "notes_with_values_in_HSE06_unless_they_name_another_method": [], "band_gap_eV": {"HSE06": 0.75, "r2SCAN": 0.35}, "binding_energies": {"at_fixed_charge": [{"reaction": "P_Ge(+1) + P_Ge(+1) → P_Ge–P_Ge(+2)", "binding_eV": {"HSE06": -0.68, "r2SCAN": -0.64, "r2SCAN_in_the_large_cell": -0.64}}, {"reaction": "P_Ge(+1) + P_Ge(+1) + e⁻ → P_Ge–P_Ge(+1)", "binding_eV": {"HSE06": -0.16}}, {"reaction": "P_Ge(+1) + P_Ge(+1) + 2 e⁻ → P_Ge–P_Ge(0)", "binding_eV": {"HSE06": 0.24}}], "by_fermi_level_in_HSE06": [{"fermi_level": "the valence band's top", "reaction": "P_Ge(+1) + P_Ge(+1) → P_Ge–P_Ge(+2)", "binding_eV": {"HSE06": -0.68}}, {"fermi_level": "mid-gap", "reaction": "P_Ge(+1) + P_Ge(+1) + 2 e⁻ → P_Ge–P_Ge(0)", "binding_eV": {"HSE06": -0.51}}, {"fermi_level": "the conduction band's bottom", "reaction": "P_Ge(+1) + P_Ge(+1) + 2 e⁻ → P_Ge–P_Ge(0)", "binding_eV": {"HSE06": 0.24}}], "between_neutral_defects_in_HSE06": {"binding_eV": {"HSE06": 0.24}, "with_their_carriers_in_the_crystal": ["P_Ge(+1)"]}, "further_apart_in_r2SCAN": {"charge": 2, "about": "Some pairings beyond nearest neighbours, on the nearest pair's kinds of site, each relaxed once at its spin, with no search. A negative energy means that it's bound more strongly.", "pairings": [{"sites_apart_Å": 4.01, "energy_above_the_nearest_pair_eV": {"r2SCAN": -0.4}}, {"sites_apart_Å": 4.71, "energy_above_the_nearest_pair_eV": {"r2SCAN": -0.48}}, {"sites_apart_Å": 5.68, "energy_above_the_nearest_pair_eV": {"r2SCAN": -0.49}}]}}, "stable_charges_in_HSE06": [2, 1, 0], "charge_transition_levels": [{"transition": "(+2/+1)", "above_valence_band_eV": {"HSE06": 0.23, "r2SCAN": 0.0, "r2SCAN_in_the_large_cell": 0.01}, "below_conduction_band_in_HSE06_eV": 0.52}, {"transition": "(+1/0)", "above_valence_band_eV": {"HSE06": 0.35, "r2SCAN": 0.21, "r2SCAN_in_the_large_cell": 0.23}, "below_conduction_band_in_HSE06_eV": 0.39}], "parts_alone": {"P_Ge": {"stable_charges_in_HSE06": [1], "charge_transition_levels": []}}, "states": [{"method": "HSE06, with r²SCAN's change to the finer mesh in its energy", "charge": 2, "stable_for_fermi_levels_eV": [0.0, 0.23], "net_spin_μB": 0, "structure": "One P lies on a 4-fold site of Ge, with 1 P at 2.31 Å and 3 Ge at 2.46 Å. One P lies on a 4-fold site of Ge, with 1 P at 2.31 Å and 3 Ge at 2.46 Å. Those two atoms are 2.31 Å apart.", "energy_eV": {"HSE06": 7080.175}, "of_which_Kumagai_Oba_correction_eV": 0.227, "nearest_atoms": ["P 0.67 0.67 -0.67", "P -0.67 -0.67 0.67", "Ge 0.71 -2.10 2.10", "Ge -0.71 2.10 -2.10", "Ge -2.10 -2.10 -0.71", "Ge -2.10 0.71 2.10", "Ge 2.10 -0.71 -2.10", "Ge 2.10 2.10 0.71"]}, {"method": "HSE06, with r²SCAN's change to the finer mesh in its energy", "charge": 1, "stable_for_fermi_levels_eV": [0.23, 0.35], "net_spin_μB": 1, "structure": "One P lies on a 4-fold site of Ge, with 3 Ge at 2.38 to 2.39 Å and 1 P at 2.70 Å. One P lies on a 4-fold site of Ge, with 3 Ge at 2.38 to 2.39 Å and 1 P at 2.70 Å. Those two atoms are 2.70 Å apart. Its largest moments, in μB, are 0.30 on P and 0.30 on P.", "energy_eV": {"HSE06": 7080.401}, "of_which_Kumagai_Oba_correction_eV": 0.044, "nearest_atoms": ["P 0.77 -0.79 -0.77", "P -0.77 0.79 0.77", "Ge -0.63 -2.14 -2.14", "Ge 0.63 2.14 2.14", "Ge -2.14 2.14 -0.63", "Ge 2.14 -2.14 0.63", "Ge -2.13 -0.64 2.13", "Ge 2.13 0.64 -2.13"]}, {"method": "HSE06, with r²SCAN's change to the finer mesh in its energy", "charge": 0, "stable_for_fermi_levels_eV": [0.35, 0.75], "net_spin_μB": 0, "structure": "One P lies on a 4-fold site of Ge, with 3 Ge at 2.33 to 2.35 Å and 1 P at 2.94 Å. One P lies on a 4-fold site of Ge, with 3 Ge at 2.33 to 2.35 Å and 1 P at 2.94 Å. Those two atoms are 2.94 Å apart.", "energy_eV": {"HSE06": 7080.756}, "of_which_Kumagai_Oba_correction_eV": 0, "nearest_atoms": ["P 0.83 -0.88 -0.83", "P -0.83 0.88 0.83", "Ge -0.57 -2.17 -2.17", "Ge 0.57 2.17 2.17", "Ge -2.17 2.17 -0.57", "Ge 2.17 -2.17 0.57", "Ge -2.14 -0.57 2.14", "Ge 2.14 0.57 -2.14"], "next_state_found": {"method": "HSE06, with r²SCAN's change to the finer mesh in its energy", "higher_by_eV": {"HSE06": 0.04}, "net_spin_μB": 0, "structure": "One P lies on a 4-fold site of Ge, with 3 Ge at 2.37 to 2.38 Å. One P lies between the sites, with 3 Ge at 2.33 to 2.34 Å. A 4-fold site of Ge is empty, 2.40 Å from the P and 1.13 Å from the P. Those two atoms are 3.54 Å apart."}}], "search": {"charges_tried": [-2, -1, 0, 1, 2, 3, 4], "r2SCAN_relaxations_in_the_small_cell": 291, "r2SCAN_relaxations_in_the_main_cell": 25, "HSE06_relaxations": 6}, "host_crystal": {"lattice": "relaxed in r²SCAN", "primitive_cell_Å": ["0.0000 2.8377 -2.8377", "-2.8373 -2.8377 0.0000", "0.0000 2.8377 2.8377"], "atoms_Å": ["Ge -2.1280 0.7094 -2.1283", "Ge -0.7093 2.1283 2.1283"], "static_permittivity_in_r2SCAN_xx_yy_zz": [17.6, 17.6, 17.6], "supercells": {"small": {"atoms": 64, "nearest_image_Å": 11.3}, "main": {"atoms": 216, "nearest_image_Å": 17.0, "matrix": [[3, 6, 3], [3, 0, 3], [3, 0, -3]], "k_point": [0.23, -0.23, -0.25]}, "large": {"atoms": 440, "nearest_image_Å": 23.7}}}, "run_times": ["search of many r²SCAN relaxations, four at a time, in the small cell, 9 runs (64 atoms): 699 to 2,868 s each on 16 vCPUs (AMD EPYC).", "r²SCAN relaxation, in the main cell: 79 s on 32 vCPUs (AMD EPYC).", "r²SCAN relaxation, in the main cell, 28 runs: 6 to 14 s each on one H100.", "HSE06 band edges, in the primitive cell (2 atoms): 10 s on 32 vCPUs (AMD EPYC).", "r²SCAN band edges, in the primitive cell, 2 runs (2 atoms): 6 to 20 s each on 32 vCPUs (AMD EPYC).", "HSE06 relaxation, in the main cell, 7 runs: 16 to 43 s each on one H100.", "r²SCAN single point, in the main cell on 2×2×2 k-points: 239 s on 32 vCPUs (AMD EPYC).", "r²SCAN single point, in the main cell on 2×2×2 k-points, 14 runs: 10 to 20 s each on one H100.", "r²SCAN single point, in the main cell, 4 runs: 5 to 7 s each on one H100.", "r²SCAN relaxation, in the large cell, 4 runs: 14 to 32 s each on one H100."]}